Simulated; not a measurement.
{"formula": "AgPSe3F6", "space_group": "C2/m", "property": "electronic permittivity and Born charges", "method": {"name": "HSE06 perturbation theory, with the ions held, on the structure from r²SCAN+rVV10", "program": "dft", "known_error": "In our tests of HSE06 on 19 crystals without moments, the electronic permittivity was typically 2% from the measured one, and at worst 35% too low."}, "notes": ["The indices and the reflectance, at normal incidence, hold well below the gap and above the vibrations, and the polarisability is by Clausius and Mossotti's relation. A single permittivity is a mean over directions, and the single index and the reflectance follow from the mean electronic permittivity. The principal indices are listed lowest first, and the birefringence is their spread.", "Tensors have x along a and y in the plane of a and b, and a Born tensor is that of the atom at its site's listed position, with a row for each direction of the field. An element's sites are numbered in the structure's order.", "The structure's stability wasn't tested in HSE06.", "The remaining notes are on the crystal's structure and ground state.", "r²SCAN+rVV10 puts Cu's and Ag's filled d levels too high, so such a compound's gap is typically 1 to 2 eV too narrow, and can close."], "values": {"electronic_permittivity": 3.35, "refractive_index": 1.83, "principal_refractive_indices": [1.745, 1.814, 1.926], "birefringence": 0.181, "reflectance_below_the_gap": 0.086, "electronic_polarisability_Å3_per_formula_unit": 18.6, "electronic_permittivity_tensor": [[3.7, 0, -0.06], [0, 3.04, 0], [-0.06, 0, 3.3]], "born_charges_e": [{"site": "Ag1", "mean": 1.0, "tensor": [[0.62, 0, -0.1], [0, 0.5, 0], [0.05, 0, 1.88]]}, {"site": "Ag2", "mean": 1.17, "tensor": [[1.15, 0, 0.19], [0, 1.16, 0], [0.17, 0, 1.2]]}, {"site": "P", "mean": 4.71, "tensor": [[4.59, 0, 0.23], [0, 5.17, 0], [-0.16, 0, 4.38]]}, {"site": "Se1", "mean": 0.25, "tensor": [[0.25, 0, 0.01], [0, 0.33, 0], [0.31, 0, 0.18]]}, {"site": "Se2", "mean": 0.27, "tensor": [[0.3, -0.18, 0.01], [0, 0.46, -0.15], [-0.15, -0.24, 0.05]]}, {"site": "F1", "mean": -1.09, "tensor": [[-0.96, -0.16, -0.44], [-0.12, -1.06, -0.14], [-0.33, -0.07, -1.23]]}, {"site": "F2", "mean": -1.03, "tensor": [[-0.85, 0.11, 0.06], [0.29, -1.39, -0.25], [0.12, -0.18, -0.85]]}, {"site": "F3", "mean": -1.18, "tensor": [[-1.35, -0.51, 0.23], [-0.41, -1.18, 0.29], [0.22, 0.27, -1.01]]}]}, "structure": {"cell": {"a": 9.12, "b": 14.972, "c": 5.209, "beta": 92.09}, "sites": [["Ag", "2a", 0, 0, 0], ["Ag", "2d", 0, 0.5, 0.5], ["P", "4g", 0, 0.3265, 0], ["Se", "4i", 0.2245, 0, 0.6209], ["Se", "8j", 0.1118, 0.1215, 0.3958], ["F", "8j", 0.0899, 0.3288, 0.2727], ["F", "8j", 0.1073, 0.2513, 0.8945], ["F", "8j", 0.1088, 0.4046, 0.8962]], "relaxed_in": "r²SCAN+rVV10", "starting_structure": "a guess, made by putting other elements into another crystal's structure, and relaxing or resizing it with learned potentials"}, "ground_state": {"method": "r²SCAN+rVV10", "program": "dft", "energy_above_hull_meV_per_atom": 0, "magnetic_order": "none"}, "notes_on_the_results": {"notes": ["Light that passes straight through the layers has indices of 1.814 and 1.926, which differ by 0.112."]}, "run_times": {"this_property": ["HSE06 single point (22 atoms, 12 k-points): 57 s on 16 vCPUs (Intel Xeon).", "HSE06 DFPT permittivity and Born charges with their ground state (22 atoms, 12 k-points, further k-points of its own for the field's response): 2.7 min on 16 vCPUs (AMD EPYC).", "Together these used 59 vCPU-minutes."]}}